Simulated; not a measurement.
{"formula": "Ca3ZnO4", "space_group": "P4/mmm", "property": "phonon spectrum", "method": {"name": "harmonic phonons by finite displacements in r²SCAN", "program": "Our DFT code for the forces and phonopy 4.13 for the interpolation, with our own scripts for the force constants and sums", "known_error": "In our tests of r²SCAN, 11 of 136 crystals with a measured structure had an imaginary mode, and in 7 crystals whose lowest mode was at 20i to 73i cm⁻¹, VASP's lay within 9 cm⁻¹ of it."}, "notes": ["The force constants are from frozen waves at 12 distinct wavevectors, on a superlattice that is at least 13 Å across.", "The LO–TO splitting is from Born charges and ε∞ found by perturbation theory in our DFT code with r²SCAN.", "The optical frequencies at Γ are without the shift of the longitudinal modes.", "The zone's boundary is listed only where a wave doubles the cell.", "The dispersion's lines are in the reciprocal axes of the conventional cell, and run from Γ up to the wave that doubles the primitive cell. A point with * is interpolated, which is least sure for the lowest branches, and can make a real mode imaginary. At ζ = 0 the longitudinal modes have their shift for that direction.", "A negative frequency is an imaginary one.", "The remaining notes are on the crystal's structure and ground state.", "The gap in r²SCAN is typically 20 to 30% too narrow, by our tests."], "caution": "Some of these results are doubtful; see the notes after them.", "structure": {"cell": {"a": 3.335, "c": 9.232}, "sites": [["Ca", "1a", 0, 0, 0], ["Ca", "2h", 0.5, 0.5, 0.263], ["Zn", "1b", 0, 0, 0.5], ["O", "1c", 0.5, 0.5, 0], ["O", "1d", 0.5, 0.5, 0.5], ["O", "2g", 0, 0, 0.2666]], "relaxed_in": "r²SCAN", "starting_structure": "a calculated one from the Alexandria database"}, "values": {"has_imaginary_modes": true, "most_imaginary_frequency_cm-1": -170, "most_imaginary_at": "Γ", "highest_frequency_cm-1": 667, "optical_frequencies_at_gamma_cm-1": [-170, -170, 139, 139, 140, 140, 188, 188, 191, 228, 253, 307, 324, 324, 364, 364, 368, 368, 417, 481, 618], "highest_longitudinal_frequency_at_gamma_cm-1": 667, "frequencies_at_zone_boundary_cm-1": {"Z": [-169, -169, 73, 73, 83, 83, 114, 154, 174, 174, 179, 179, 247, 281, 324, 324, 364, 364, 368, 368, 427, 441, 525, 667], "X": [-145, 44, 50, 138, 141, 181, 194, 194, 196, 213, 273, 290, 316, 327, 335, 367, 367, 369, 381, 398, 450, 493, 497, 594], "R": [-145, -57, 44, 140, 144, 177, 194, 194, 196, 196, 290, 312, 328, 335, 337, 348, 356, 367, 369, 402, 447, 494, 496, 599], "M": [-130, -130, 154, 190, 197, 197, 198, 263, 265, 265, 273, 273, 288, 303, 313, 313, 325, 367, 367, 398, 398, 415, 415, 572], "A": [-130, -130, 159, 194, 209, 217, 217, 232, 232, 273, 274, 289, 289, 297, 311, 311, 329, 365, 365, 406, 406, 409, 409, 573]}, "dispersion_cm-1": {"(ζ, 0, 0)": {"ζ = 0": [-170, -38, 0, 0, 0, 139, 140, 140, 152, 188, 191, 201, 228, 253, 307, 325, 347, 364, 364, 368, 417, 481, 562, 618], "ζ = 1/8*": [-167, 21, 53, 55, 86, 141, 150, 150, 163, 191, 204, 222, 235, 269, 302, 326, 361, 363, 364, 368, 428, 477, 560, 616], "ζ = 1/4": [-161, 57, 80, 107, 122, 151, 152, 171, 198, 208, 219, 271, 281, 295, 307, 329, 353, 365, 368, 383, 447, 473, 551, 609], "ζ = 3/8*": [-151, 56, 65, 133, 138, 161, 176, 188, 202, 219, 255, 291, 305, 332, 333, 343, 353, 366, 369, 398, 453, 475, 528, 599], "ζ = 1/2": [-145, 44, 50, 138, 141, 181, 194, 194, 196, 213, 273, 290, 316, 327, 335, 367, 367, 369, 381, 398, 450, 493, 497, 594]}, "(ζ, ζ, 0)": {"ζ = 0": [-170, -38, 0, 0, 0, 139, 140, 140, 152, 188, 191, 201, 228, 253, 307, 325, 347, 364, 364, 368, 417, 481, 562, 618], "ζ = 1/8*": [-161, 28, 75, 77, 87, 148, 166, 169, 171, 210, 215, 221, 244, 276, 298, 335, 358, 361, 372, 378, 432, 472, 552, 612], "ζ = 1/4": [-144, -80, 125, 128, 140, 154, 217, 217, 219, 237, 264, 266, 287, 292, 307, 341, 349, 366, 384, 393, 433, 446, 503, 595], "ζ = 3/8*": [-134, -116, 150, 179, 182, 183, 202, 244, 253, 258, 271, 285, 294, 301, 320, 329, 338, 362, 394, 405, 409, 411, 437, 578], "ζ = 1/2": [-130, -130, 154, 190, 197, 197, 198, 263, 265, 265, 273, 273, 288, 303, 313, 313, 325, 367, 367, 398, 398, 415, 415, 572]}, "(0, 0, ζ)": {"ζ = 0": [-170, -170, 0, 0, 0, 139, 139, 140, 140, 188, 188, 202, 253, 266, 325, 325, 364, 364, 368, 368, 404, 481, 508, 667], "ζ = 1/8*": [-170, -170, 20, 20, 35, 126, 126, 151, 151, 188, 188, 197, 250, 269, 324, 324, 364, 364, 368, 368, 406, 475, 512, 667], "ζ = 1/4*": [-169, -169, 40, 40, 68, 112, 112, 161, 161, 184, 186, 186, 248, 275, 324, 324, 364, 364, 368, 368, 412, 462, 519, 667], "ζ = 3/8*": [-169, -169, 58, 58, 96, 96, 98, 166, 169, 169, 182, 182, 247, 279, 324, 324, 364, 364, 368, 368, 420, 449, 524, 667], "ζ = 1/2": [-169, -169, 73, 73, 83, 83, 114, 154, 174, 174, 179, 179, 247, 281, 324, 324, 364, 364, 368, 368, 427, 441, 525, 667]}}, "density_of_states": {"bin_width_cm-1": 40, "percent_of_modes": [0, 1, 4, 8, 11, 9, 7, 12, 12, 12, 5, 4, 3, 1, 2, 2, 0], "percent_imaginary": 8.1}, "mean_frequency_cm-1": null, "zero_point_energy_meV_per_atom": null, "vibrational_entropy_J_per_K_mol_atoms": null, "isochoric_heat_capacity_J_per_K_mol_atoms": null}, "ground_state": {"method": "r²SCAN", "program": "our DFT code", "energy_above_hull_meV_per_atom": 84, "magnetic_order": "none"}, "notes_on_the_results": {"notes": ["There are imaginary modes at 12 of the 12 wavevectors that were calculated. The lowest calculated mode is 170i cm⁻¹ at Γ. It has 65% of its kinetic energy on O and 35% on Zn, and moves the atoms mostly perpendicular to c. O moves furthest. So the crystal would distort at 0 K, unless zero-point motion prevents it. Heat can make such a structure stable, which harmonic phonons can't show.", "The sums over the modes don't count as values, since they need every mode to be real. With every imaginary mode, which is 8.1% of all, taken as a real one of the same size, the sums over the zone give a mean frequency of 286 cm⁻¹, a zero-point energy of 53.2 meV per atom, and at 298 K an entropy of 22.2 and a heat capacity of 20.9 J/(K·mol of atoms). The lowest gap in the spectrum runs from 562 to 572 cm⁻¹."]}, "run_times": {"this_property": ["Our DFT code, r²SCAN single point, 33 runs: from 9 s (8 atoms, 128 k-points) to 25 s (16 atoms, 64 k-points) on 4 vCPUs (AMD EPYC), summing to 9.1 min.", "Our DFT code, r²SCAN single point, 23 runs (32 atoms, 32 k-points): 12 to 19 s each on 16 vCPUs (AMD EPYC), summing to 5.5 min.", "Our DFT code, r²SCAN DFPT permittivity and Born charges with their ground state (8 atoms, 100 k-points, further k-points of its own for the field's response): 18 s on 4 vCPUs (AMD EPYC).", "phonopy, phonon spectrum and thermal properties from given force constants (8 atoms): 3 s on 4 vCPUs (AMD EPYC).", "phonopy, phonon density of states from given force constants (8 atoms): 3 s on 4 vCPUs (AMD EPYC).", "phonopy, phonon dispersion from given force constants (8 atoms): 2 s on 4 vCPUs (AMD EPYC).", "Together these used 2.1 vCPU-hours."]}}